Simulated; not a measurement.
{"formula": "Hf2TaFe5B2", "space_group": "P4/mbm", "property": "relaxed structure and formation energy", "method": {"name": "r²SCAN", "program": "dft", "known_error": "On magnetic metals in our tests, it missed measured formation enthalpies by 0.08 eV per atom and volumes by 2% on average. Its competing phases and elements may have used any of our builds. Put on one zero, their energies agreed within 0.13 meV per atom in nine of ten, but about one magnetic run in fifty ended in another state."}, "notes": ["A learned potential took the relaxation's first steps, and DFT finished it. No distortion of lower symmetry was looked for, except any that an order of spins or orbitals brings, so the crystal may be unstable against one.", "The values with spin–orbit coupling rest on a further run, with no atom moved and the spins started along c. All the others leave it out.", "The hull is built from a list of measured and predicted phases of these elements, in the same method. Most of those were relaxed by a learned potential and then loosely by DFT, which in a few left the potential's cell as it was.", "In our tests the cohesive energies of 22 transition metals missed by 0.4 eV per atom on average, and a compound carries its elements' errors in proportion.", "The states at the Fermi level are averaged over about 0.1 eV.", "A label such as Fe1 counts that element's sites, in the structure's order.", "Our list of phases has no other structure of this formula, so none was compared.", "r²SCAN puts the magnetic metals Cr, Fe and Co too low in energy beside many of their compounds, so one that has been made can seem unstable, most of all where that element is among its competing phases. In our tests, the formation energies of CoSb, Co₂P, Zr₂Co, HfCo₂, FeGe, FeSi and Cr₃Si lay about 0.1 to 0.2 eV per atom above measured ones, but those of Pt's alloys with Cr or Fe (CrPt₃, FePt, FePt₃ and Fe₃Pt) lay about as far below.", "r²SCAN can give a metal moments that are too large, or that the real one lacks, and can choose the wrong order."], "caution": "Some of these results are doubtful; see the notes after them.", "structure": {"cell": {"a": 8.859, "c": 2.998}, "sites": [["Hf", "4g", 0.1783, 0.6783, 0], ["Ta", "2a", 0, 0, 0], ["Fe", "2c", 0, 0.5, 0.5], ["Fe", "8j", 0.0644, 0.2241, 0.5], ["B", "4g", 0.3829, 0.8829, 0]], "relaxed_in": "r²SCAN", "before_relaxation": {"source": "a calculated one from the Alexandria database", "space_group": "P4/mbm", "cell": {"a": 8.914, "c": 2.99}, "sites": [["Hf", "4g", 0.1753, 0.6753, 0], ["Ta", "2a", 0, 0, 0], ["Fe", "2c", 0, 0.5, 0.5], ["Fe", "8j", 0.0687, 0.2229, 0.5], ["B", "4g", 0.3809, 0.8809, 0]]}}, "values": {"formation_energy_eV_per_atom": -0.29, "energy_above_hull_meV_per_atom": 166, "cohesive_energy_eV_per_atom": 5.93, "band_gap_eV": 0.0, "states_at_fermi_level_per_eV_per_atom": 0.17, "unenhanced_sommerfeld_coefficient_mJ_per_K2_per_mol_of_atoms": 0.39, "density_g_per_cm3": 11.84, "volume_Å3_per_atom": 11.76, "magnetic_order": "ferromagnetic", "kind_of_order_is_decided_in_this_method": false, "net_moment_μB_per_formula_unit": 1.12, "formation_energy_with_spin_orbit_eV_per_atom": -0.297, "band_gap_with_spin_orbit_eV": 0.0, "states_at_fermi_level_with_spin_orbit_per_eV_per_atom": 0.17, "dimensions_of_bonding": 3, "is_polar": false, "nearest_neighbours_Å": {"Fe–B": 2.1, "Ta–Fe": 2.55, "Hf–B": 2.56}, "neighbours": {"Hf": "3 B (1 at 2.56 and 2 at 2.67 Å), 10 Fe (2 at 2.69 and 8 at 2.76 Å), 2 Hf at 3.00 Å and 2 Ta at 3.26 Å", "Ta": "8 Fe at 2.55 Å, 2 Ta at 3.00 Å and 4 Hf at 3.26 Å", "Fe1": "4 B at 2.10 Å, 4 Fe at 2.51 Å and 4 Hf at 2.69 Å", "Fe2": "2 B at 2.11 Å (91° apart), 6 Fe at 2.51 to 3.00 Å, 2 Ta at 2.55 Å and 4 Hf at 2.76 Å", "B": "6 Fe (2 at 2.10 and 4 at 2.11 Å) and 3 Hf (1 at 2.56 and 2 at 2.67 Å)"}, "lowest_mixture_of_other_formulas": [{"formula": "HfFe2", "space_group": "Fd-3m", "share_of_atoms": 0.3, "formation_energy_eV_per_atom": -0.256, "structure_is_from": "the Materials Project"}, {"formula": "HfFe5", "space_group": "F-43m", "share_of_atoms": 0.3, "formation_energy_eV_per_atom": -0.133, "structure_is_by_analogy": true}, {"formula": "Ta2FeB2", "space_group": "P4/mbm", "share_of_atoms": 0.25, "formation_energy_eV_per_atom": -0.717}, {"formula": "HfB2", "space_group": "P6/mmm", "share_of_atoms": 0.15, "formation_energy_eV_per_atom": -1.07, "structure_is_from": "the Materials Project"}], "energy_above_that_mixture_meV_per_atom": 166}, "notes_on_the_results": {"notes": ["Another state ties with parallel spins, which are shown by convention.", "The formation energy is relative to hcp Hf, bcc Ta, ferromagnetic bcc Fe and α-rhombohedral B.", "The magnetic order is undecided, since the lowest states are too close to rank with confidence.", "Its electrons could fill whole bands, but these overlap the next by at least 0.71 eV."]}, "run_times": {"relaxation_and_ground_state": ["The learned potential PET-OMat, first guess at the structure, which DFT may not use (20 atoms): 10 s on 4 vCPUs (Intel Xeon).", "r²SCAN single point, 7 runs (20 atoms): from 17 s (144 k-points, light settings) to 50 s (144 k-points, spin-polarised, light settings) on 4 vCPUs (Intel Xeon), summing to 4.0 min.", "r²SCAN single point, 15 runs (spin-polarised): from 16 s (20 atoms, 112 k-points, light settings) to 1.9 min (80 atoms, 36 k-points, light settings) on 16 vCPUs, summing to 12 min.", "r²SCAN relaxation, 7 runs: from 15 s (20 atoms, 162 k-points, 5 steps) to 4.6 min (40 atoms, 117 k-points, spin-polarised, 6 steps) on 16 vCPUs, summing to 11 min.", "r²SCAN single point (20 atoms, 112 k-points, spin-polarised, light settings): 2.2 min on 4 vCPUs (Intel Xeon).", "r²SCAN single point (20 atoms, 144 k-points, spin-polarised, light settings): 40 s on 16 vCPUs (Intel Xeon).", "r²SCAN single point with band energies, 4 runs (20 atoms, 352 k-points, spin-polarised): from 34 s (bands at 11 k-points) to 3.3 min (bands at 316 k-points) on 16 vCPUs (Intel Xeon), summing to 6.0 min.", "r²SCAN single point with density of states (20 atoms, 108 k-points, 864-point k-mesh for the density of states, spin-polarised): 34 s on 16 vCPUs (Intel Xeon).", "r²SCAN+SOC single point with density of states (20 atoms, 108 k-points, 864-point k-mesh for the density of states): 2.7 min on 16 vCPUs (Intel Xeon).", "Together these used 9.3 vCPU-hours."]}}